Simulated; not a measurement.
{"formula": "Li5Ni3Sn2O10", "space_group": "P-1", "property": "magnetic ground state among collinear orders", "method": {"name": "r²SCAN+U (U = 2.4 eV on Ni)", "program": "dft", "known_error": "On oxides and halides with a U in our tests, it told rightly whether a magnet has a net moment or is an antiferromagnet in 158 of 184, missed measured ordered moments by 0.3 μB on average, and gave an order to 10 of 11 that really have none. Its competing phases and elements may have used any of our builds. Put on one zero, their energies agreed within 0.13 meV per atom in nine of ten, but about one magnetic run in fifty ended in another state."}, "notes": ["The moments are spins alone, and a site's is that within a sphere whose radius is about 0.4 of its atom's shortest bond.", "A label such as Ni1 counts that element's sites, in the structure's order.", "The values with spin–orbit coupling rest on a further run, with no atom moved and the spins started along c. All the others leave it out.", "In our tests on oxides of divalent Mn or Ni, the gap in r²SCAN with a U was mostly too narrow, by up to 1.8 eV."], "caution": "Some of these results are doubtful; see the notes after them.", "structure": {"cell": {"a": 5.149, "b": 5.156, "c": 7.907, "alpha": 108.06, "beta": 101.22, "gamma": 100.85}, "sites": [["Li", "1a", 0, 0, 0], ["Li", "2i", 0.0812, 0.2046, 0.703], ["Li", "2i", 0.2723, 0.5827, 0.0972], ["Ni", "1f", 0.5, 0, 0.5], ["Ni", "2i", 0.2005, 0.3968, 0.4001], ["Sn", "2i", 0.3949, 0.7921, 0.8011], ["O", "2i", 0.0428, 0.6039, 0.8377], ["O", "2i", 0.1713, 0.801, 0.5523], ["O", "2i", 0.2795, 0.0147, 0.2768], ["O", "2i", 0.3576, 0.1866, 0.955], ["O", "2i", 0.4471, 0.4088, 0.6451]], "relaxed_in": "r²SCAN+U (U = 2.4 eV on Ni)", "starting_structure": "a calculated one from the Alexandria database"}, "values": {"magnetic_order": "ferromagnetic", "kind_of_order_is_decided_in_this_method": false, "net_moment_μB_per_formula_unit": 5.0, "magnetisation_T": 0.31, "site_moments_μB": {"Ni1": 1.29, "Ni2": 1.62, "O5": 0.13}, "with_spin_orbit": {"sizes_of_spin_moments_μB": {"Ni": {"from": 1.28, "to": 1.62}}, "net_spin_moment_μB_per_formula_unit": 5.0}, "without_it_on_the_same_k_points": {"sizes_of_spin_moments_μB": {"Ni": {"from": 1.29, "to": 1.62}}, "net_spin_moment_μB_per_formula_unit": 5.0}, "list_of_orders": [{"order": "parallel spins", "energy_meV_per_magnetic_atom": 0}, {"order": "spins opposed in none of the Ni1–Ni2 pairs at 2.98 Å, none of the Ni2–Ni2 pairs at 2.99 Å, none of the Ni1–Ni2 pairs at 4.14 Å and all of the Ni2–Ni2 pairs at 6.06 Å", "energy_meV_per_magnetic_atom": 0.6}, {"order": "spins opposed in all of the Ni1–Ni2 pairs at 2.98 Å, half of the Ni2–Ni2 pairs at 2.99 Å, none of the Ni1–Ni2 pairs at 4.14 Å and none of the Ni2–Ni2 pairs at 6.06 Å", "energy_meV_per_magnetic_atom": 0.8}, {"order": "spins opposed in none of the Ni1–Ni2 pairs at 2.98 Å, half of the Ni2–Ni2 pairs at 2.99 Å, all of the Ni1–Ni2 pairs at 4.14 Å and all of the Ni2–Ni2 pairs at 6.06 Å", "energy_meV_per_magnetic_atom": 50}]}, "ground_state": {"method": "r²SCAN+U", "program": "dft", "energy_above_hull_meV_per_atom": 20}, "notes_on_the_results": {"notes": ["By their coarse meshes of k-points, the list's energies can be several meV off.", "The magnetic order is undecided, since the lowest states are too close to rank with confidence. One of them has opposed spins and no net moment, and the values are for another. The pairs that O bridges at over 140° are Ni–O–Ni at 4.14 Å (176°).", "This is the lowest state found from 19 collinear starts. The list's distances and energies, per Ni, are from rougher runs with fewer k-points, on the structure relaxed from parallel spins. With the full k-points, and relaxed only where that promised a gain, the best other state lies 0.7 meV per Ni higher. The gap depends on the order: in r²SCAN+U and on the same k-points, another state, with opposed spins and no net moment, has a gap that is 0.10 eV wider. The list leaves out further states, from +0.8 up.", "The electrons with a U may settle in several states, and this is the lowest that a search found in this cell."]}}